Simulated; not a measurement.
{"formula": "Ba3Ce2UP6", "space_group": "C2/m", "property": "band gap", "method": {"name": "HSE06, without phonons or spin–orbit coupling", "program": "dft", "known_error": "In our tests HSE06 closed several narrow gaps, of up to 0.3 eV, and an optical one of 0.75 eV. A zero can also be false where the real crystal has a lower symmetry."}, "notes": ["The run keeps the crystal's symmetry, so it could miss a gap that needs orbitals or charges to order.", "The remaining notes are on the crystal's structure and ground state.", "r²SCAN leaves the 4f electron of trivalent Ce at the Fermi level, which can make an insulator a metal. A partly filled 4f shell has several states in r²SCAN, and a calculation can end in one that is up to 0.1 eV per atom above the lowest.", "A partly filled 5f shell has several states in r²SCAN, and a calculation can end in one that is up to 0.1 eV per atom above the lowest, with another gap and another ranking of the magnetic orders. In our tests, r²SCAN's volumes for metals with moments on uranium ran from 4% too small to 7% too large.", "r²SCAN+rVV10 can give a metal moments that are too large, or that the real one lacks, and can choose the wrong order."], "caution": "The crystal's structure or ground state is in some doubt; see the notes after the results.", "structure": {"cell": {"a": 7.388, "b": 12.793, "c": 7.674, "beta": 108.71}, "sites": [["Ba", "2a", 0, 0, 0], ["Ba", "4g", 0, 0.3308, 0], ["Ce", "4h", 0, 0.1662, 0.5], ["U", "2d", 0, 0.5, 0.5], ["P", "4i", 0.2496, 0, 0.7049], ["P", "8j", 0.2273, 0.3404, 0.7034]], "relaxed_in": "r²SCAN+rVV10", "starting_structure": "a calculated one from the Alexandria database"}, "values": {"band_gap_eV": 0.0}, "ground_state": {"method": "r²SCAN+rVV10", "program": "dft", "energy_above_hull_meV_per_atom": 10, "band_gap_eV": 0.0, "band_gap_with_spin_orbit_eV": 0.0, "magnetic_order": "antiferromagnetic"}, "notes_on_the_results": {"notes": ["The bands touch, cross or nearly do, so any gap is under 0.05 eV.", "The band edges aren't followed once the gap has closed, so how far the bands overlap or have crossed is unknown.", "The remaining notes are on the crystal's structure and ground state.", "The ground state's moments on uranium are the spins alone, without the orbital moments that spin–orbit coupling brings. The real moments on uranium, and their order, may be quite different, and in many such metals they vanish.", "The ground state's Fermi level lies less than 0.1 eV above a gap of about 0.6 eV, with 2 electrons between them for every 24 atoms. DFT can miss strong correlation in the 5f bands of uranium, so the real states at the Fermi level may be quite different."]}, "run_times": {"this_property": ["HSE06 single point with band energies (24 atoms, 18 k-points, bands at 9 k-points, spin-polarised): 45 min on 32 vCPUs (Intel Xeon).", "PBEsol+U single point, 3 runs (24 atoms, 4 k-points, spin-polarised): 48 s to 2.4 min each on 4 vCPUs (Intel Xeon), summing to 4.2 min.", "PBEsol+U single point (24 atoms, 4 k-points, spin-polarised): 2.5 min on 16 vCPUs (Intel Xeon).", "PBEsol+U search for the lowest filling of the orbitals (24 atoms, 4 k-points, spin-polarised, light settings): 3.7 min on 4 vCPUs (Intel Xeon).", "HSE06 single point with band energies, with its SCF unconverged, 2 runs (24 atoms, 18 k-points, bands at 9 k-points, spin-polarised): 7.4 to 11 min each on 32 vCPUs (Intel Xeon).", "Together these used 35 vCPU-hours."]}}